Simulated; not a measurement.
{"formula": "Ge", "space_group": "Fd-3m", "property": "elastic stiffness", "method": {"name": "r²SCAN, from the stresses under strains of about 1% with the atoms relaxed, at 0 K", "program": "dft", "known_error": "In our tests of r²SCAN on semiconductors and insulators without moments, the bulk modulus was typically 6% from the measured one (167 crystals), and the shear modulus 4%, mostly too high (57)."}, "notes": ["The constants are the independent ones, in Voigt's notation.", "The first three moduli are a polycrystal's, as Hill's means of Reuss's and Voigt's bounds, and they give the sound speeds and the Debye temperature. The hydrostatic bulk modulus is a single crystal's, in the limit of zero pressure. The minimum conductivity is Cahill's estimate of what vibrations alone would carry in the same solid fully disordered, at high temperature, and isn't the crystal's.", "An elastically stable crystal can still have unstable vibrations."], "structure": {"origin_choice": 2, "cell": {"a": 15.249}, "sites": [["Ge", "8a", 0.125, 0.125, 0.125], ["Ge", "32e", 0.2169, 0.2169, 0.2169], ["Ge", "96g", 0.0674, 0.0674, 0.3704]], "relaxed_in": "r²SCAN", "starting_structure": "a calculated one from the Materials Project"}, "values": {"bulk_modulus_GPa": 62.1, "shear_modulus_GPa": 43.3, "young_modulus_GPa": 105, "poisson_ratio": 0.22, "elastically_stable": true, "elastic_constants_GPa": {"C11": 120, "C12": 33.0, "C44": 43.1}, "density_g_per_cm3": 4.63, "hydrostatic_bulk_modulus_GPa": 62.1, "bulk_modulus_bounds_GPa": [62.1, 62.1], "shear_modulus_bounds_GPa": [43.3, 43.3], "universal_anisotropy_index": 0.0, "bulk_over_shear_modulus": 1.43, "young_moduli_along_x_y_z_GPa": [106, 106, 106], "linear_compressibilities_along_x_y_z_per_TPa": [5.36, 5.36, 5.36], "longitudinal_sound_speed_km_per_s": 5.09, "transverse_sound_speed_km_per_s": 3.06, "mean_sound_speed_km_per_s": 3.39, "debye_temperature_K": 340, "minimum_lattice_thermal_conductivity_W_per_m_K": 0.71}, "measured": ["Measured on Ge (diamond, Fd-3m): Debye temperature 370 K.", "Measured on Ge (phase not stated): Debye temperature 378 K (elastic-limit (low-temperature) value, semiconducting phase).", "Measured on Ge (diamond, Fd-3m): Debye temperature 360 K (mean value).", "Measured on Ge (diamond, Fd-3m): Poisson's ratio 0.27 (300 K).", "Measured on Ge (cubic, Fd-3m): Poisson's ratio 0.278.", "Measured on Ge (diamond cubic, Fd-3m): Poisson's ratio 0.278 (125 to 375 K).", "Measured on Ge (diamond, Fd-3m): Young's modulus 136 GPa (isotropic polycrystal average).", "Measured on Ge (cubic, Fd-3m): Young's modulus 130.3 GPa (298 K).", "Measured on Ge (diamond cubic, Fd-3m): bulk modulus 77 GPa.", "Measured on Ge (4-coordinated, Fd-3m): bulk modulus 75 GPa.", "Measured on Ge (diamond, Fd-3m): bulk modulus 77.2 GPa (298 K).", "Measured on Ge (diamond, Fd-3m): density 5.32 g/cm³ (298 K).", "Measured on Ge (diamond cubic, Fd-3m): density 5.323 g/cm³ (293 K).", "Measured on Ge (cubic, Fd-3m): density 5.323 g/cm³ (298 K).", "Measured on Ge (cubic, Fd-3m): longitudinal speed of sound 5.295 km/s (0 K).", "Measured on Ge (diamond cubic, Fd-3m): shear modulus 52 GPa (300 K, square root of c44(c11-c12)/2 from single-crystal constants).", "Measured on Ge (cubic, Fd-3m): shear modulus 53.82 GPa (298 K).", "Measured on Ge (cubic, Fd-3m): transverse speed of sound 3.2 km/s.", "Measured on Ge (cubic, Fd-3m): transverse speed of sound 3.207 km/s (0 K)."], "ground_state": {"method": "r²SCAN", "program": "dft", "energy_above_hull_meV_per_atom": 45, "magnetic_order": "none"}, "notes_on_the_results": {"notes": ["The remaining notes are on the crystal's structure and ground state.", "Another structure of this formula, a measured one (COD 9011999) in space group Fd-3m too but with its atoms arranged differently, lies 44 meV per atom below the crystal.", "At its size, the gap in r²SCAN is typically 20 to 40% too narrow, by our tests, and can be under half the real one."]}, "run_times": {"this_property": ["r²SCAN relaxation in a fixed cell for the elastic constants, 3 runs (34 atoms, 3×3×3 k-mesh): from 27 s (3 steps) to 72 s (2 steps) on 16 vCPUs, summing to 2.1 min."]}}